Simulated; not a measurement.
{"formula": "Mg4Al", "space_group": "Immm", "property": "surface energy and work function", "of": {"face": "(0 0 1)", "termination": "Mg, with Mg at 1.61 Å and Al at 3.08 Å beneath it as cut"}, "method": {"name": "r²SCAN on a slab", "program": "dft", "known_error": "In our r²SCAN tests, work functions were 0.2 eV too low on average and up to 0.7 (37 faces of 16 crystals), and five elements' mean surface energies within 21% of measurement; compounds' are untested."}, "notes": ["The surface stress is rough: in our test on one face of a metal, it went from 0.8 to 1.9 N/m with the mesh and the thickness.", "The cut breaks 44.3 Mg–Mg (3.13 to 3.23 Å) bonds per nm², for the two new faces together.", "The slab is bare and stoichiometric. A learned potential (PET-OMat) chose its cut and starting positions, from which r²SCAN relaxed it. A reconstruction may have been missed, and no other thickness was tried."], "values": {"surface_energy_J_per_m2": 0.8, "work_function_eV": 3.55, "tensile_surface_stress_averaged_over_directions_N_per_m": 0.8, "outer_atoms_move_out_from_slab_middle_A": {"Mg": -0.03}}, "structure": {"cell": {"a": 3.13, "b": 4.33, "c": 15.582}, "sites": [["Mg", "4i", 0, 0, 0.1979], ["Mg", "4i", 0, 0, 0.4052], ["Al", "2a", 0, 0, 0]], "relaxed_in": "r²SCAN", "starting_structure": "a calculated one from the Alexandria database", "slab": {"atoms": 10, "thickness_A": 15.6, "surface_cell": {"a": 3.13, "b": 4.33, "gamma": 90.0}}}, "ground_state": {"method": "r²SCAN", "program": "dft", "energy_above_hull_meV_per_atom": 35, "magnetic_order": "none"}, "run_times": {"this_property": ["The learned potential PET-OMat, first guess at the structure, which DFT may not use (5 atoms): 7 s on 4 vCPUs (AMD EPYC).", "The learned potential PET-OMat, screening and relaxations of candidate slabs, 4 runs (at most 112 atoms): from 21 s (1 face) to 75 s (13 faces) on 16 vCPUs, summing to 2.6 min.", "r²SCAN relaxation in a fixed cell, 3 runs (cell with vacuum, 4 steps): from 15 s (10 atoms, 108 k-points) to 25 s (30 atoms, 49 k-points) on 16 vCPUs (Intel Xeon), summing to 61 s.", "r²SCAN single point, 3 runs: from 15 s (5 atoms, 3,146 k-points) to 31 s (20 atoms, 126 k-points, cell with vacuum) on 16 vCPUs, summing to 73 s.", "r²SCAN single point, 3 runs: from 30 s (10 atoms, 234 k-points, cell with vacuum) to 54 s (5 atoms, 2,106 k-points) on 4 vCPUs (Intel Xeon), summing to 2.2 min.", "Together these used 87 vCPU-minutes.", "These runs were for 3 cuts of its faces together."]}}